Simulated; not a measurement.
{"material": "amorphous SiO₂/largely crystalline HfO₂ with an oxide layer of 50% Al and 50% Ga", "family": "dipole layers between amorphous silica and largely crystalline hafnia", "design": {"dopant": "Ga", "codopant": "Al", "share": 50}, "added_cations_1e14_per_cm2": {"Al": 3.63, "Ga": 3.63}, "method": "Learned potentials made this structure. NEP89 quenched the two films, and PET-MAD relaxed them, and then, with every mass set to 25 u, melted the middle of the stack at 5000 K, held it at 3200 K for 4.5 ps, cooled it to 1400 K in 9 ps and then to 100 K, and relaxed it. r²SCAN at 500 eV (PAW, Γ point, dipole correction) then relaxed it for up to 12 steps, towards 0.12 eV/Å. Atoms tagged 0 stayed where the potentials put them, and those tagged 2 moved as one body. The undoped stacks' and crystalline oxides' values were calculated beforehand in the DFT code, with the same PAW files. A threshold shift is the vacuum step of a blank, which is the same stack with a layer of HfO₂, less this stack's.", "check_against_measurements": "This method missed its check: for six elements, differences between mean shifts were 0.32 V off, where 0.25 was allowed and predicting no change gives 0.44. That supports a large change's direction, and not its size. The other quantities are unchecked. Measured with Al alone, in other stacks: +40 mV for each 10¹⁴/cm² (Suarez-Segovia et al., IEEE Electron Device Letters), and +0.12 V for 0.56 nm of its oxide (Zheng et al., IEEE Transactions on Electron Devices, 2022). No measured shift was compared for Ga.", "limits": "There is no silicon channel, gate metal or fixed charge, and the layer was put at the interface by hand. The potentials have no explicit long-range electrostatics. PET-MAD's energies favour large dipoles more than r²SCAN's do, so it probably exaggerates differences between layers. The slab's free faces can set its gap. The melt's height is fixed by an assumed volume for each oxide, which the added thickness mostly repeats.", "note": "This is one small glass. Its step scatters from glass to glass by 0.6 to 1.2 V, depending on the layer, so only the mean of many is a prediction. A state's shares are as the DFT code divides it among the atoms, and another division would give other shares.", "zero_of_the_shifts": "The blank only adds HfO₂ to HfO₂, which should shift nothing, yet its vacuum step lies 0.26 ± 0.05 V from that of the stack with no layer, for an unknown cause. So the zero of these shifts is unsure by about that much, and those from the blank were mostly more negative than the measured ones.", "threshold_shift_of_all_cells_V": {"mean": 0.173, "standard_error": 0.076, "cells": 128, "mean_from_the_stack_with_no_layer": 0.437}, "r2SCAN": {"vacuum_step_hafnia_less_silica_eV": -1.544, "slab_gap_eV": 4.402, "highest_filled_state_shares": {"Si": 0.0, "O": 0.95, "Hf": 0.03, "Ga": 0.01, "Al": 0.01}, "lowest_empty_state_shares": {"Si": 0.0, "O": 0.39, "Hf": 0.61, "Ga": 0.0, "Al": 0.0}, "threshold_shift_V": -0.761, "largest_force_left_eV_per_angstrom": 0.063, "dopants": {"Al": {"effective_coordination_number": 4.09, "oxygen_bond_angstrom": 1.789, "share_of_its_oxygens_on_Si": 0.5, "share_of_its_oxygens_on_Hf": 0.42}, "Ga": {"effective_coordination_number": 3.8, "oxygen_bond_angstrom": 1.844, "share_of_its_oxygens_on_Si": 0.27, "share_of_its_oxygens_on_Hf": 0.73}}, "Si_O_Si_bridges": 42, "oxygens_on_one_Si": 12, "O_O_bonds": 0}, "structure_from_the_learned_potentials": {"cell_angstrom": [10.5, 10.5, 29.0], "elements": "Si O Si Si Si O O Si O O Si O O O O O Si O Si O O O O Si O Si Si O O O O Si O O O Si Si Si O O O Si Si Si Si O Si O O O O O O Si O O Si O O O O O O O O O Si O O Si O O Hf Hf O O O O Hf O Hf O O O O O O O Hf O O O O Hf Hf O O O Hf Hf O O Hf Hf O O O Hf O O O O O O O Hf Hf O Hf O O O O O O O O Hf O Hf O Hf Hf O O Hf O Hf O Hf O Hf Hf O O O Ga Al O Ga O O O O O O Al O Al Ga Ga O O Al", "tags": "00010100000110000111010101100011010000111011011010101100001101001110101121222121112211121121222212212221221122112221221111221112121121122122111111111111111111111111", "positions_angstrom": [[4.517, 4.554, 6.39], [3.075, 4.313, 7.083], [4.161, 9.939, 6.407], [6.228, 5.631, 13.318], [8.043, 7.101, 6.473], [5.466, 9.731, 12.304], [4.951, 3.144, 5.733], [3.866, 0.668, 8.888], [1.1, 3.578, 8.75], [8.564, 9.489, 8.838], [5.426, 1.963, 6.75], [8.941, 7.57, 10.677], [10.362, 2.758, 13.121], [9.339, 2.092, 8.478], [1.422, 2.11, 6.643], [8.844, 5.83, 5.876], [1.598, 0.598, 7.223], [7.949, 9.987, 11.242], [4.149, 9.625, 11.361], [7.747, 5.807, 12.929], [9.036, 8.365, 6.535], [3.373, 5.619, 10.662], [6.899, 2.22, 7.316], [1.267, 6.428, 13.354], [2.257, 0.732, 8.702], [4.627, 6.624, 10.852], [9.041, 9.156, 10.383], [7.51, 6.721, 7.97], [4.508, 1.939, 8.104], [8.569, 0.456, 6.581], [2.656, 9.819, 11.961], [1.08, 9.458, 12.15], [5.689, 4.797, 7.497], [4.015, 3.392, 12.023], [2.621, 10.382, 6.188], [6.006, 6.187, 8.269], [9.541, 4.578, 6.592], [8.461, 1.982, 7.097], [4.195, 8.161, 10.659], [5.793, 6.163, 9.849], [0.081, 9.598, 10.86], [9.264, 9.726, 7.371], [2.954, 4.543, 11.808], [1.42, 7.873, 16.023], [1.624, 3.633, 7.197], [4.312, 0.42, 10.393], [0.522, 1.516, 14.019], [5.227, 0.574, 5.935], [6.049, 3.999, 13.541], [0.638, 4.596, 6.332], [1.58, 3.812, 11.433], [5.017, 7.252, 7.548], [0.556, 0.056, 13.251], [6.854, 0.135, 12.204], [9.304, 4.631, 8.225], [4.519, 5.859, 5.399], [5.155, 7.275, 5.922], [0.322, 10.137, 7.416], [5.813, 5.958, 14.863], [5.012, 1.594, 14.139], [6.736, 7.377, 5.538], [0.168, 8.94, 16.008], [4.384, 8.617, 5.5], [4.37, 9.854, 8.046], [1.169, 7.86, 12.593], [9.679, 3.688, 10.695], [0.097, 3.915, 12.016], [8.979, 3.137, 6.075], [7.456, 0.152, 13.734], [10.008, 3.449, 9.11], [6.486, 1.642, 11.797], [10.476, 5.52, 12.67], [3.681, 2.874, 22.081], [1.788, 6.563, 19.415], [8.924, 1.463, 21.596], [3.683, 1.502, 23.555], [1.934, 3.992, 21.779], [5.414, 9.848, 18.213], [0.182, 2.877, 22.076], [8.007, 7.93, 15.965], [5.421, 0.959, 19.541], [10.421, 5.439, 19.283], [5.43, 1.463, 21.595], [3.679, 6.762, 23.526], [4.311, 3.484, 15.943], [0.402, 7.954, 19.976], [7.082, 4.76, 16.626], [1.936, 9.248, 21.767], [5.568, 6.697, 19.431], [7.237, 2.598, 20.042], [7.182, 4.322, 23.6], [8.76, 2.722, 17.96], [3.678, 4.32, 23.601], [0.185, 8.132, 22.047], [5.43, 5.47, 23.165], [8.93, 3.989, 21.784], [1.934, 2.414, 17.867], [3.688, 9.558, 23.585], [8.934, 0.207, 23.173], [0.025, 9.123, 18.294], [5.43, 3.99, 21.789], [0.184, 4.322, 23.594], [7.184, 8.128, 22.051], [3.74, 3.457, 18.046], [0.181, 6.762, 23.519], [5.427, 6.717, 21.573], [3.645, 2.603, 19.91], [6.957, 3.822, 18.477], [5.439, 9.246, 21.77], [1.934, 6.722, 21.569], [5.549, 2.341, 18.068], [3.883, 0.765, 16.384], [7.179, 1.504, 23.557], [0.186, 9.559, 23.585], [0.184, 1.503, 23.546], [8.933, 1.25, 19.461], [3.686, 8.129, 22.049], [7.179, 6.762, 23.528], [8.848, 9.465, 15.056], [3.643, 7.438, 19.675], [1.298, 7.417, 17.61], [9.045, 10.388, 17.77], [8.926, 6.718, 21.57], [7.188, 9.559, 23.59], [7.416, 5.479, 19.47], [5.082, 4.845, 18.672], [0.093, 0.092, 19.795], [1.933, 5.47, 23.158], [7.288, 0.1, 19.576], [7.179, 2.876, 22.082], [0.187, 2.646, 19.858], [7.302, 9.154, 17.986], [8.931, 5.47, 23.16], [1.724, 10.197, 17.94], [6.974, 8.029, 19.964], [5.437, 0.208, 23.174], [1.938, 1.465, 21.594], [0.43, 3.83, 18.135], [8.934, 9.247, 21.768], [1.937, 0.208, 23.171], [5.96, 7.422, 17.587], [1.868, 1.131, 19.49], [3.581, 9.703, 17.413], [7.075, 10.262, 16.152], [2.268, 4.891, 18.343], [8.909, 7.825, 18.368], [8.941, 6.524, 19.652], [5.996, 3.957, 15.393], [3.578, 0.073, 19.538], [8.99, 2.628, 16.034], [10.277, 3.889, 16.281], [7.192, 2.518, 15.464], [2.563, 5.5, 13.106], [5.208, 6.381, 12.343], [1.134, 6.69, 14.937], [1.99, 1.948, 14.498], [3.588, 1.966, 15.18], [2.906, 8.476, 15.938], [5.371, 2.593, 12.678], [8.933, 7.001, 12.37], [6.859, 6.587, 16.239], [9.134, 8.384, 13.494], [9.838, 1.196, 15.147], [6.479, 0.936, 15.028]]}, "structure_after_r2SCAN": {"cell_angstrom": [10.5, 10.5, 29.0], "elements": "Si O Si Si Si O O Si O O Si O O O O O Si O Si O O O O Si O Si Si O O O O Si O O O Si Si Si O O O Si Si Si Si O Si O O O O O O Si O O Si O O O O O O O O O Si O O Si O O Hf Hf O O O O Hf O Hf O O O O O O O Hf O O O O Hf Hf O O O Hf Hf O O Hf Hf O O O Hf O O O O O O O Hf Hf O Hf O O O O O O O O Hf O Hf O Hf Hf O O Hf O Hf O Hf O Hf Hf O O O Ga Al O Ga O O O O O O Al O Al Ga Ga O O Al", "tags": "00010100000110000111010101100011010000111011011010101100001101001110101121222121112211121121222212212221221122112221221111221112121121122122111111111111111111111111", "positions_angstrom": [[4.517, 4.554, 6.39], [3.075, 4.313, 7.083], [4.161, 9.939, 6.407], [6.074, 5.593, 13.362], [8.043, 7.101, 6.473], [5.346, 9.685, 12.317], [4.951, 3.144, 5.733], [3.866, 0.668, 8.888], [1.1, 3.578, 8.75], [8.564, 9.489, 8.838], [5.426, 1.963, 6.75], [8.77, 7.57, 10.721], [10.196, 2.746, 13.128], [9.339, 2.092, 8.478], [1.422, 2.11, 6.643], [8.844, 5.83, 5.876], [1.598, 0.598, 7.223], [7.822, 10.003, 11.232], [4.035, 9.588, 11.366], [7.602, 5.806, 13.024], [9.036, 8.365, 6.535], [3.283, 5.586, 10.626], [6.899, 2.22, 7.316], [1.107, 6.417, 13.371], [2.257, 0.732, 8.702], [4.538, 6.591, 10.836], [8.93, 9.149, 10.406], [7.51, 6.721, 7.97], [4.508, 1.939, 8.104], [8.569, 0.456, 6.581], [2.541, 9.782, 11.968], [0.958, 9.45, 12.178], [5.689, 4.797, 7.497], [3.896, 3.413, 12.054], [2.621, 10.382, 6.188], [6.006, 6.187, 8.269], [9.541, 4.578, 6.592], [8.461, 1.982, 7.097], [4.09, 8.128, 10.656], [5.732, 6.163, 9.843], [-0.034, 9.566, 10.885], [9.264, 9.726, 7.371], [2.837, 4.562, 11.813], [1.177, 7.793, 16.061], [1.624, 3.633, 7.197], [4.238, 0.387, 10.406], [0.323, 1.5, 14.042], [5.227, 0.574, 5.935], [5.913, 3.956, 13.585], [0.638, 4.596, 6.332], [1.468, 3.801, 11.483], [5.017, 7.252, 7.548], [0.423, 0.06, 13.252], [6.721, 0.112, 12.222], [9.304, 4.631, 8.225], [4.519, 5.859, 5.399], [5.155, 7.275, 5.922], [0.322, 10.137, 7.416], [5.602, 5.909, 14.892], [4.808, 1.55, 14.16], [6.736, 7.377, 5.538], [-0.08, 8.851, 16.051], [4.384, 8.617, 5.5], [4.37, 9.854, 8.046], [1.005, 7.866, 12.651], [9.612, 3.676, 10.677], [-0.025, 3.902, 12.034], [8.979, 3.137, 6.075], [7.279, 0.114, 13.767], [10.008, 3.449, 9.11], [6.341, 1.623, 11.843], [10.336, 5.505, 12.67], [3.401, 2.734, 22.126], [1.521, 6.467, 19.462], [8.644, 1.323, 21.64], [3.403, 1.362, 23.6], [1.654, 3.852, 21.824], [5.136, 9.741, 18.25], [-0.098, 2.737, 22.121], [7.751, 7.888, 15.985], [5.151, 0.852, 19.583], [10.14, 5.349, 19.335], [5.15, 1.323, 21.64], [3.399, 6.622, 23.571], [4.094, 3.426, 15.979], [0.121, 7.842, 20.015], [6.844, 4.69, 16.683], [1.656, 9.108, 21.812], [5.29, 6.593, 19.467], [6.961, 2.476, 20.078], [6.902, 4.182, 23.644], [8.491, 2.62, 17.997], [3.398, 4.18, 23.646], [-0.095, 7.992, 22.092], [5.15, 5.33, 23.21], [8.65, 3.849, 21.829], [1.656, 2.326, 17.913], [3.408, 9.418, 23.63], [8.654, 0.067, 23.218], [-0.241, 9.017, 18.337], [5.15, 3.85, 21.834], [-0.096, 4.182, 23.639], [6.904, 7.988, 22.096], [3.469, 3.357, 18.089], [-0.099, 6.622, 23.564], [5.147, 6.577, 21.618], [3.37, 2.499, 19.951], [6.684, 3.715, 18.524], [5.159, 9.106, 21.815], [1.654, 6.582, 21.614], [5.274, 2.238, 18.12], [3.614, 0.724, 16.42], [6.899, 1.364, 23.601], [-0.094, 9.419, 23.63], [-0.096, 1.363, 23.591], [8.658, 1.134, 19.496], [3.406, 7.989, 22.094], [6.899, 6.622, 23.572], [8.62, 9.421, 15.11], [3.372, 7.335, 19.752], [1.061, 7.323, 17.644], [8.785, 10.286, 17.794], [8.646, 6.578, 21.615], [6.908, 9.419, 23.635], [7.132, 5.359, 19.532], [4.808, 4.745, 18.707], [-0.189, -0.022, 19.84], [1.653, 5.33, 23.203], [7.018, -0.018, 19.608], [6.899, 2.736, 22.127], [-0.102, 2.532, 19.901], [7.022, 9.066, 18.006], [8.651, 5.33, 23.205], [1.445, 10.115, 17.979], [6.712, 7.899, 20.012], [5.157, 0.068, 23.219], [1.658, 1.325, 21.638], [0.159, 3.744, 18.202], [8.654, 9.107, 21.813], [1.657, 0.068, 23.216], [5.716, 7.317, 17.627], [1.584, 1.029, 19.527], [3.306, 9.653, 17.435], [6.813, 10.209, 16.186], [1.996, 4.789, 18.425], [8.633, 7.715, 18.396], [8.645, 6.428, 19.696], [5.776, 3.911, 15.432], [3.302, -0.022, 19.562], [8.749, 2.574, 16.072], [10.011, 3.844, 16.35], [6.96, 2.459, 15.508], [2.432, 5.546, 13.082], [5.09, 6.323, 12.336], [0.928, 6.616, 14.96], [1.778, 1.945, 14.544], [3.378, 1.922, 15.204], [2.651, 8.426, 15.962], [5.215, 2.567, 12.715], [8.767, 6.999, 12.416], [6.652, 6.513, 16.283], [8.976, 8.37, 13.545], [9.627, 1.165, 15.151], [6.265, 0.881, 15.05]]}, "run_times": ["melt and quench of 2 cells with the learned potential PET-MAD, 64 runs (164 atoms): 2,013 to 5,082 s each on 4 vCPUs (AMD EPYC, Intel Xeon).", "r²SCAN relaxation, 128 runs (164 atoms): 107 to 628 s each on 16 vCPUs (AMD EPYC, Intel Xeon).", "HSE06 single point, 4 runs (164 atoms): 346 to 918 s each on 16 vCPUs (AMD EPYC, Intel Xeon)."]}